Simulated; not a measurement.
{"formula": "C6H4CaN2O5", "space_group": "P2_1/c", "property": "electric field gradients and quadrupole couplings", "method": {"name": "r²SCAN+rVV10", "program": "dft", "known_error": "In our tests on 74 crystals, 83 quadrupole couplings of various elements lay typically 10% from the measured ones, and within 25% four times in five, though small ones can be far off."}, "notes": ["The gradients are for atoms at rest. Vzz is the tensor's principal value of largest size. A coupling is the size of eQVzz/h, for the isotope's tabulated quadrupole moment Q (Stone, IAEA, INDC(NDS)-0833, 2021). A site's number counts its element's sites in the structure's order.", "Our tests had no ²H, and no ¹⁴N in a molecule. Where water or a CH₃, NH₃ or NH₄ group turns, a measured coupling is an average, and can be far smaller.", "The remaining notes are on the crystal's structure and ground state.", "The gap in r²SCAN+rVV10 is typically 20 to 30% too narrow, by our tests."], "caution": "Some of these results are doubtful; see the notes after them.", "values": {"sites": {"Ca": {"Vzz_1e21_V_per_m2": -1.52, "asymmetry": 0.94, "isotope": "43Ca", "quadrupole_coupling_size_MHz": 1.5, "highest_NQR_line_MHz": 0.29}, "C1": {"Vzz_1e21_V_per_m2": 3.47, "asymmetry": 0.09}, "C2": {"Vzz_1e21_V_per_m2": 2.55, "asymmetry": 0.61}, "C3": {"Vzz_1e21_V_per_m2": 3.27, "asymmetry": 0.77}, "C4": {"Vzz_1e21_V_per_m2": 2.92, "asymmetry": 0.52}, "C5": {"Vzz_1e21_V_per_m2": 3.48, "asymmetry": 0.67}, "C6": {"Vzz_1e21_V_per_m2": 3.83, "asymmetry": 0.17}, "O1": {"Vzz_1e21_V_per_m2": -12.6, "asymmetry": 0.54, "isotope": "17O", "quadrupole_coupling_size_MHz": 7.79, "highest_NQR_line_MHz": 2.22}, "O2": {"Vzz_1e21_V_per_m2": -13.5, "asymmetry": 0.47, "isotope": "17O", "quadrupole_coupling_size_MHz": 8.33, "highest_NQR_line_MHz": 2.4}, "O3": {"Vzz_1e21_V_per_m2": -12.5, "asymmetry": 0.67, "isotope": "17O", "quadrupole_coupling_size_MHz": 7.75, "highest_NQR_line_MHz": 2.17}, "O4": {"Vzz_1e21_V_per_m2": -13.9, "asymmetry": 0.86, "isotope": "17O", "quadrupole_coupling_size_MHz": 8.63, "highest_NQR_line_MHz": 2.33}, "O5": {"Vzz_1e21_V_per_m2": -13.8, "asymmetry": 0.36, "isotope": "17O", "quadrupole_coupling_size_MHz": 8.54, "highest_NQR_line_MHz": 2.5}, "N1": {"Vzz_1e21_V_per_m2": -9.77, "asymmetry": 0.47, "Vzz_axis": "at 58° to its shortest bond (to C)", "isotope": "14N", "quadrupole_coupling_size_MHz": 4.83, "highest_NQR_line_MHz": 4.19}, "N2": {"Vzz_1e21_V_per_m2": -9.46, "asymmetry": 0.38, "Vzz_axis": "at 58° to its shortest bond (to C)", "isotope": "14N", "quadrupole_coupling_size_MHz": 4.68, "highest_NQR_line_MHz": 3.96}, "H1": {"Vzz_1e21_V_per_m2": 2.64, "asymmetry": 0.06, "isotope": "2H", "quadrupole_coupling_size_MHz": 0.182, "highest_NQR_line_MHz": 0.139}, "H2": {"Vzz_1e21_V_per_m2": 4.4, "asymmetry": 0.09, "isotope": "2H", "quadrupole_coupling_size_MHz": 0.304, "highest_NQR_line_MHz": 0.235}, "H3": {"Vzz_1e21_V_per_m2": 2.91, "asymmetry": 0.18, "isotope": "2H", "quadrupole_coupling_size_MHz": 0.201, "highest_NQR_line_MHz": 0.159}, "H4": {"Vzz_1e21_V_per_m2": 2.67, "asymmetry": 0.08, "isotope": "2H", "quadrupole_coupling_size_MHz": 0.185, "highest_NQR_line_MHz": 0.143}}}, "structure": {"cell": {"a": 6.744, "b": 12.01, "c": 10.282, "beta": 113.39}, "sites": [["Ca", "4e", 0.1394, 0.0847, 0.4028], ["C", "4e", 0.0654, 0.6866, 0.7729], ["C", "4e", 0.1602, 0.73, 0.3923], ["C", "4e", 0.2037, 0.5456, 0.456], ["C", "4e", 0.2992, 0.7408, 0.0303], ["C", "4e", 0.349, 0.5748, 0.591], ["C", "4e", 0.351, 0.6228, 0.0843], ["O", "4e", 0.0573, 0.2251, 0.8454], ["O", "4e", 0.1222, 0.5873, 0.7986], ["O", "4e", 0.1976, 0.5621, 0.0836], ["O", "4e", 0.2966, 0.1992, 0.6045], ["O", "4e", 0.4556, 0.0945, 0.3675], ["N", "4e", 0.1132, 0.6231, 0.3575], ["N", "4e", 0.3966, 0.6809, 0.6268], ["H", "4e", 0.1594, 0.0403, 0.9248], ["H", "4e", 0.2632, 0.2251, 0.0727], ["H", "4e", 0.406, 0.2, 0.7035], ["H", "4e", 0.4261, 0.5132, 0.6729]], "relaxed_in": "r²SCAN+rVV10", "starting_structure": "a measured one from the Crystallography Open Database"}, "ground_state": {"method": "r²SCAN+rVV10", "program": "dft", "energy_above_hull_meV_per_atom": 193, "magnetic_order": "none"}, "notes_on_the_results": {"notes": ["By Löwdin's projections, N1's p orbital along the axis of Vzz holds 1.58 electrons, and the two across it 1.13 each on average; N2's p orbital along the axis of Vzz holds 1.57 electrons, and the two across it 1.14 each on average. These counts move charge from anions to cations, so they compare only between sites with like neighbours, and to about 0.03 electron. In our tests such counts followed large changes of a gradient, but not always those of about 10%.", "Where the asymmetry is near 1, Vzz's sign and axis say little."]}, "run_times": {"this_property": ["r²SCAN+rVV10 single point with electric field gradients (72 atoms, 48 k-points): 30 s on 16 vCPUs (AMD EPYC).", "r²SCAN+rVV10 single point (72 atoms, 48 k-points): 49 s on 16 vCPUs (AMD EPYC).", "Together these used 21 vCPU-minutes."]}}